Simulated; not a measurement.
{"formula": "FeRu4Zn2Ge", "space_group": "P4/mmm", "property": "orbital make-up of the electronic states", "method": {"name": "r²SCAN, with Löwdin's projections of the states", "program": "our DFT code", "known_error": "In our tests on 61 crystals, our DFT code and VASP agreed within 0.05 eV on a centre and 1 point on a share nine times in ten, but another choice of orbitals often changes a share by 10 to 60% of itself, and typically moves a centre by 0.1 eV, or by 0.3 for an early metal's d and 0.7 for a metal's p."}, "notes": ["Our DFT code projects the states on free atoms' orbitals, made orthogonal by Löwdin's method, and our own script averages over energy, so counts and shares are approximate.", "A shell's centre is the mean energy of the middle 80% of its filled states, over all its element's atoms, and its marks are the means around their 10% and 90% points. Its count includes its share of the bonds, so a formally empty shell has one too.", "In our tests against measurement (in arXiv:1505.05245 and arXiv:2007.11150), r²SCAN put the d states of Zn and Cd 1.6 to 3.2 eV too high.", "Energies are from the Fermi level, and states are counted down to −12 eV, or −17 for Zn 3d, Ge 4s and Ge 4p. A shell may have gaps between its marks, so its centre is a mean and needn't be a level. Weight in a distant band can pull a mark far out, and the centre too.", "Densities of states are of both spins, and are converged to about 5%, except beside narrow peaks and in dips. Those at the Fermi level are averaged over about 0.1 eV, so beside a steep edge they take in its tail.", "The rest of the states lies in shells that aren't named, such as most elements' outer s, or in no orbital, as between the atoms. Most metals' empty p shells aren't projected on, so their neighbours' counts and shares take in part of that weight.", "The remaining notes are on the crystal's structure and ground state.", "r²SCAN puts the magnetic metals Cr, Fe and Co too low in energy beside many of their compounds, so one that has been made can seem unstable, most of all where that element is among its competing phases.", "r²SCAN can give a metal moments that are too large, or that the real one lacks, and can choose the wrong order."], "values": {"filled_shells": {"Fe 3d": {"electrons_per_atom": 6.5, "centre_eV": -3.35, "lower_mark_eV": -4.9, "upper_mark_eV": -1.3}, "Ru 4d": {"electrons_per_atom": 7.6, "centre_eV": -2.3, "lower_mark_eV": -5.3, "upper_mark_eV": -0.5}, "Zn 3d": {"electrons_per_atom": 9.9, "centre_eV": -7.14, "lower_mark_eV": -7.4, "upper_mark_eV": -6.1}, "Ge 4s": {"electrons_per_atom": 1.3, "centre_eV": -9.71, "lower_mark_eV": -10.9, "upper_mark_eV": -4.8}, "Ge 4p": {"electrons_per_atom": 2.9, "centre_eV": -4.43, "lower_mark_eV": -7.2, "upper_mark_eV": -1.7}}, "states_at_the_fermi_level_per_eV_per_atom": 0.9, "mean_states_per_eV_per_atom_in_ranges_from_the_fermi_level": {"−1.5 to 0 eV": 1.1, "−0.3 to 0 eV": 0.97, "0 to 0.3 eV": 0.7, "0 to 1.5 eV": 0.54}, "shares_at_the_fermi_level_percent": {"Ru 4d": 85, "Fe 3d": 5, "Zn 3d": 2, "Ge 4p": 2, "the rest": 6}, "states_at_the_fermi_level_per_eV_per_atom_of_its_element": {"Fe 3d": 0.36, "Ru 4d": 1.54, "Zn 3d": 0.055, "Ge 4s": 0.026, "Ge 4p": 0.11}}, "structure": {"cell": {"a": 4.203, "c": 5.962}, "sites": [["Fe", "1a", 0, 0, 0], ["Ru", "4i", 0, 0.5, 0.2514], ["Zn", "1b", 0, 0, 0.5], ["Zn", "1c", 0.5, 0.5, 0], ["Ge", "1d", 0.5, 0.5, 0.5]], "relaxed_in": "r²SCAN", "starting_structure": "a calculated one from the Open Quantum Materials Database"}, "ground_state": {"method": "r²SCAN", "program": "our DFT code", "energy_above_hull_meV_per_atom": 101, "magnetic_order": "antiferromagnetic"}, "notes_on_the_results": {"notes": ["Within 1.5 eV of the Fermi level the density of states, per eV and atom and averaged over about 0.1 eV, is highest (1.32) at −1.20 eV. Within 1.5 eV of the Fermi level it is lowest (0.40) at +0.45 eV."]}, "run_times": {"this_property": ["Our DFT code, r²SCAN single point with density of states (16 atoms, 225 k-points, 1,600-point k-mesh for the density of states, spin-polarised): 64 s on 16 vCPUs (AMD EPYC)."]}}